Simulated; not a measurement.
{"series": "Capture at the levels of Ga_Hf–Y_Zr in Hf₀.₅Zr₀.₅O₂ in hafnia's polar orthorhombic form, with Hf and Zr in alternate (001) planes", "what_changes": "the charge", "about": "These values are gathered from the members' own records, and the series may have further members that aren't given here. A pair of members is compared in the methods that have both. The methods disagree on it if two put it in opposite orders, each by more than any stated margin, and it's otherwise too close to tell if one is within that margin. Signs are counted likewise. A percentage is null where the mean size is within the margin. Agreement between methods doesn't show that they're right.", "quantities": [{"quantity": "the level above the valence band, in eV", "methods_and_checks": ["DFT, in supercells of 120 to 224 sites, with the screened hybrid HSE06, r²SCAN with 1/ε∞ of exact exchange (DD-r²SCAN), the middle-range hybrid HISS and plain r²SCAN. Each has its own band edges and its own curves, along the line between the two charges' minima. A small v is a vacancy. HSE06's levels passed their lab check, missing 55 measured ones, mostly in Si, Ge and GaN, by 0.13 eV on average (10% of the gap), while HISS's and r²SCAN's failed it. HSE06's differences within a host missed by 0.14 eV, nearly their own mean size, its only three in oxides were about 0.4 eV too shallow, and no gate oxide or silicon nitride was checked."], "members": [{"member": "(+2/+1)", "note": "Its own record has further notes. It's outside the gap in r²SCAN. The search for starts, in HSE06 or r²SCAN, met a state well under its own lowest Ga_Hf–Y_Zr(+2), at this charge or another, in which the host had rearranged further or another defect had formed. That state wasn't taken as a start. The search for starts, in HSE06 or r²SCAN, met a state well under its own lowest Ga_Hf–Y_Zr(+1), at this charge or another, in which the host had rearranged further or another defect had formed. That state wasn't taken as a start.", "HSE06": 0.42, "DD-r²SCAN": 0.78, "HISS": 0.88, "r²SCAN": -0.22}, {"member": "(+1/0)", "note": "Its own record has further notes. It's outside the gap in r²SCAN. The search for starts, in HSE06 or r²SCAN, met a state well under its own lowest Ga_Hf–Y_Zr(+1), at this charge or another, in which the host had rearranged further or another defect had formed. That state wasn't taken as a start.", "HSE06": 0.52, "DD-r²SCAN": 0.88, "HISS": 0.98, "r²SCAN": -0.08}, {"member": "(-1/-2)", "note": "-1 is never the stable charge. Its own record has further notes.", "HSE06": 1.11, "DD-r²SCAN": 1.54, "HISS": 1.67, "r²SCAN": 0.45}], "agreement": {"margin": 0.03, "all methods": {"on_each_pair's_order": {"agree": 3, "disagree": 0}}, "DD-r²SCAN against HSE06": {"on_each_member's_sign": {"agree": 3, "disagree": 0}, "on_each_pair's_order": {"agree": 3, "disagree": 0}, "mean_difference": 0.383, "mean_absolute_difference_as_percent_of_the_mean_size": 56.1, "mean_absolute_difference_in_changes_between_members_as_percent_of_their_mean_size": 10.1}, "HISS against HSE06": {"on_each_member's_sign": {"agree": 3, "disagree": 0}, "on_each_pair's_order": {"agree": 3, "disagree": 0}, "mean_difference": 0.493, "mean_absolute_difference_as_percent_of_the_mean_size": 72.2, "mean_absolute_difference_in_changes_between_members_as_percent_of_their_mean_size": 14.5}, "r²SCAN against HSE06": {"on_each_pair's_order": {"agree": 3, "disagree": 0}, "mean_difference": -0.633, "mean_absolute_difference_as_percent_of_the_mean_size": 92.7, "mean_absolute_difference_in_changes_between_members_as_percent_of_their_mean_size": 8.7}}}, {"quantity": "the mean of the two charges' relaxation energies, in eV", "methods_and_checks": ["DFT, in supercells of 120 to 224 sites, with the screened hybrid HSE06, r²SCAN with 1/ε∞ of exact exchange (DD-r²SCAN), the middle-range hybrid HISS and plain r²SCAN. Each has its own band edges and its own curves, along the line between the two charges' minima. A small v is a vacancy. These missed their lab check: 20 in HSE06, mostly in GaN, were too large by 0.17 eV on average (53% of their mean), as an offset and not a factor, though changes within a host were good to 28%."], "members": [{"member": "(+2/+1)", "note": "Its own record has further notes. HSE06's, DD-r²SCAN's, HISS's and r²SCAN's rest on an extended curve.", "HSE06": 1.18, "DD-r²SCAN": 1.24, "HISS": 1.39}, {"member": "(+1/0)", "note": "Its own record has further notes. HSE06's, DD-r²SCAN's and r²SCAN's rest on an extended curve.", "HSE06": 1.19, "DD-r²SCAN": 1.24, "HISS": 1.36}, {"member": "(-1/-2)", "note": "-1 is never the stable charge. Its own record has further notes. HSE06's and r²SCAN's rest on an extended curve.", "HSE06": 1.3, "DD-r²SCAN": 1.36, "HISS": 1.51, "r²SCAN": 1.01}]}, {"quantity": "the classical barrier to capturing an electron, in eV, where the level is in the gap and the curves give one under 2.5", "methods_and_checks": ["DFT, in supercells of 120 to 224 sites, with the screened hybrid HSE06, r²SCAN with 1/ε∞ of exact exchange (DD-r²SCAN), the middle-range hybrid HISS and plain r²SCAN. Each has its own band edges and its own curves, along the line between the two charges' minima. A small v is a vacancy. These missed their lab check: half of 16 in HSE06 were 0.12 to 2.3 eV where the measured activation energy is under 0.09, so a high one doesn't show that the real capture is slow."], "members": [{"member": "(+2/+1)", "note": "Its own record has further notes. HSE06's is over 2.5."}, {"member": "(+1/0)", "note": "Its own record has further notes."}, {"member": "(-1/-2)", "note": "-1 is never the stable charge. Its own record has further notes."}]}, {"quantity": "the classical barrier to capturing a hole, in eV, where the level is in the gap and the curves give one under 2.5", "methods_and_checks": ["DFT, in supercells of 120 to 224 sites, with the screened hybrid HSE06, r²SCAN with 1/ε∞ of exact exchange (DD-r²SCAN), the middle-range hybrid HISS and plain r²SCAN. Each has its own band edges and its own curves, along the line between the two charges' minima. A small v is a vacancy. These missed their lab check: half of 16 in HSE06 were 0.12 to 2.3 eV where the measured activation energy is under 0.09, so a high one doesn't show that the real capture is slow."], "members": [{"member": "(+2/+1)", "note": "Its own record has further notes. HSE06's, DD-r²SCAN's and HISS's rest on an extended curve.", "DD-r²SCAN": 0.03, "HISS": 0.04}, {"member": "(+1/0)", "note": "Its own record has further notes. HSE06's, DD-r²SCAN's and HISS's rest on an extended curve.", "HSE06": 0.07, "DD-r²SCAN": 0.02, "HISS": 0.02}, {"member": "(-1/-2)", "note": "-1 is never the stable charge. Its own record has further notes. HSE06's, DD-r²SCAN's, HISS's and r²SCAN's rest on an extended curve.", "HSE06": 0.0, "DD-r²SCAN": 0.01, "HISS": 0.01, "r²SCAN": 0.06}]}]}